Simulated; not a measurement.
{"formula": "VRhAs", "space_group": "Pnma", "property": "surface energy and band edges", "of": {"face": "(2 1 0)", "termination": "As, with V at 0.16 Å beneath it as cut"}, "method": {"name": "r²SCAN on a slab, with HSE06 for the band edges that are marked so", "program": "dft", "known_error": "Magnets with a gap are untested, and on ten faces of other crystals ionisation energies were on average 0.8 eV too low in r²SCAN and 0.4 eV off in HSE06, and up to 1.7 and 1.1 too low."}, "notes": ["The slab was started in the crystal's magnetic order, and no other was tried at the face.", "The band edges given are the crystal's own.", "The surface stress is rough: in our test on one face of a metal, it went from 0.8 to 1.9 N/m with the mesh and the thickness.", "The moments are sizes, for each element's outermost atoms, however deep those lie. Each is within a sphere whose radius is about 0.4 of its atom's shortest bond, so a change in that bond at the face changes the value by that alone.", "The slab's atoms weren't shaken in DFT, so any distortion that orders the orbitals at the face may have been missed. In our tests with a U on six faces whose ions have a choice of orbitals, shaking lowered two surface energies, by 12 and 23%.", "The slab is bare and stoichiometric. A learned potential (PET-OMat) chose its cut and starting positions, from which r²SCAN relaxed it, with its middle held. A reconstruction may have been missed.", "The remaining notes are on the crystal's structure and ground state.", "r²SCAN can choose the wrong magnetic order, or give one to a crystal that really has none."], "caution": "Some of these results are doubtful; see the notes after them.", "values": {"surface_energy_J_per_m2": 1.47, "ionisation_energy_eV": 4.48, "electron_affinity_eV": 4.36, "ionisation_energy_hse06_eV": 4.35, "electron_affinity_hse06_eV": 4.1, "work_function_eV": 4.49, "gap_at_face_eV": 0.0, "tensile_surface_stress_averaged_over_directions_N_per_m": 2.3, "outer_atoms_move_out_from_slab_middle_A": {"As": 0.05}, "moment_within_spheres_of_topmost_atoms_μB": {"V": 2.09}, "their_moment_within_spheres_in_the_crystal_μB": {"V": 1.98}}, "structure": {"cell": {"a": 6.254, "b": 3.879, "c": 7.267}, "sites": [["V", "4c", 0.0299, 0.25, 0.1787], ["Rh", "4c", 0.1461, 0.25, 0.5633], ["As", "4c", 0.2538, 0.25, 0.8781]], "relaxed_in": "r²SCAN", "starting_structure": "a calculated one from the Materials Project", "slab": {"atoms": 96, "thickness_A": 19.5, "surface_cell": {"a": 7.27, "b": 9.96, "gamma": 90.0}}}, "ground_state": {"method": "r²SCAN", "program": "dft", "energy_above_hull_meV_per_atom": 0, "magnetic_order": "antiferromagnetic"}, "notes_on_the_results": {"notes": ["The slab has no gap. That may be because its faces have states of their own, but also because its d or f electrons have filled other orbitals than in the crystal, so all its values are doubtful.", "HSE06 was run on a mesh that is coarse for a slab with no gap, so its band edges are less sure.", "The cut breaks 11.0 Rh–As (2.44 to 2.49 Å) and 11.0 V–As (2.66 to 2.77 Å) bonds per nm², besides 16.6 V–Rh (2.91 to 2.98 Å), 8.3 V–V (3.26 to 3.29 Å) and 2.8 Rh–Rh (2.82 Å) contacts, for the two new faces together.", "The remaining notes are on the crystal's structure and ground state.", "Calculated moments can open a gap as narrow as this crystal's in one that is really a metal, as r²SCAN's do in TaSe₂, though a real gap may also be wider."]}, "run_times": {"this_property": ["The learned potential PET-OMat, first guess at the structure, which DFT may not use (12 atoms): 12 s on 4 vCPUs (AMD EPYC).", "The learned potential PET-OMat, screening and relaxations of candidate slabs, 3 runs (at most 96 atoms): from 62 s (1 face) to 6.1 min (13 faces) on 16 vCPUs, summing to 8.6 min.", "r²SCAN relaxation in a fixed cell, 7 runs (spin-polarised, cell with vacuum): from 84 s (24 atoms, 24 k-points, 6 steps) to 8.1 min (96 atoms, 20 k-points, 4 steps) on 16 vCPUs, summing to 27 min.", "r²SCAN relaxation in a fixed cell, 2 runs (48 atoms, spin-polarised, cell with vacuum): 8 s (9 k-points, 9 steps) and 8 s (25 k-points, 5 steps) on one H100 GPU.", "r²SCAN single point, 2 runs (spin-polarised): 7 s (12 atoms, 1,296 k-points) and 12 s (60 atoms, 48 k-points, cell with vacuum) on one H100 GPU.", "r²SCAN single point, 10 runs (spin-polarised): from 28 s (24 atoms, 18 k-points, cell with vacuum) to 11 min (96 atoms, 48 k-points, cell with vacuum) on 16 vCPUs, summing to 36 min.", "HSE06 single point with band energies (12 atoms, 54 k-points, bands at 4 k-points, spin-polarised): 89 s on 16 vCPUs (Intel Xeon).", "HSE06 single point (12 atoms, 54 k-points, spin-polarised): 1.8 min on 16 vCPUs (AMD EPYC).", "HSE06 single point with band energies, 2 runs (12 atoms, 54 k-points, spin-polarised): 81 s (bands at 8 k-points) and 95 s (bands at 7 k-points) on 16 vCPUs (AMD EPYC).", "r²SCAN single point with band energies, 2 runs (12 atoms, bands at 1 k-point, spin-polarised): 20 s (54 k-points) and 29 s (108 k-points) on 4 vCPUs (Intel Xeon).", "HSE06 single point, 3 runs (spin-polarised, cell with vacuum): from 8.4 min (24 atoms, 18 k-points) to 32 min (60 atoms, 9 k-points) on 16 vCPUs (Intel Xeon), summing to 52 min.", "Together these used 35 vCPU-hours and 34 s of an H100.", "These runs were for 3 cuts of its faces together."]}}